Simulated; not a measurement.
{"formula": "Rb3Ce3GeS8", "space_group": "R-3m", "property": "orbital make-up of the electronic states", "method": {"name": "r²SCAN+rVV10, with Löwdin's projections of the states", "program": "our DFT code", "known_error": "In our tests on 61 crystals, our DFT code and VASP agreed within 0.05 eV on a centre and 1 point on a share nine times in ten, but another choice of orbitals often changes a share by 10 to 60% of itself, and typically moves a centre by 0.1 eV, or by 0.3 for an early metal's d and 0.7 for a metal's p."}, "notes": ["Our DFT code projects the states on free atoms' orbitals, made orthogonal by Löwdin's method, and our own script averages over energy, so counts and shares are approximate.", "A shell's centre is the mean energy of the middle 80% of its filled states, over all its element's atoms, and its marks are the means around their 10% and 90% points. Its count includes its share of the bonds, so a formally empty shell has one too.", "Densities of states are of both spins, and are converged to about 5%, except beside narrow peaks and in dips. Those at the Fermi level are averaged over about 0.1 eV, so beside a steep edge they take in its tail.", "The empty d shell of Rb isn't projected on, though those of Ca, Sr and Ba are. So the other atoms' figures take in part of that weight, and can read up to about a fifth higher than they would beside one of those three.", "Most metals' empty p shells aren't projected on, so their neighbours' counts and shares take in part of that weight.", "The d shell of Ce is wide enough to take in part of the neighbours' states, so its weight in the filled states and at the Fermi level can be too high.", "These states are calculated without spin–orbit coupling, which would split Ce 4f and Rb 4p.", "The remaining notes are on the crystal's structure and ground state.", "r²SCAN leaves the 4f electron of trivalent Ce at the Fermi level, which can make an insulator a metal. A partly filled 4f shell has several states in r²SCAN, and a calculation can end in one that is up to 0.1 eV per atom above the lowest.", "r²SCAN+rVV10 can give a metal moments that are too large, or that the real one lacks, and can choose the wrong order."], "caution": "The crystal's structure or ground state is in some doubt; see the notes after the results.", "values": {"filled_shells": {"Rb 4p": {"electrons_per_atom": 6.0, "centre_eV": -11.18, "lower_mark_eV": -11.7, "upper_mark_eV": -11.0}, "Ce 5d": {"electrons_per_atom": 2.0, "centre_eV": null, "lower_mark_eV": null, "upper_mark_eV": -1.7}, "Ce 4f": {"electrons_per_atom": 1.0, "centre_eV": -1.17, "lower_mark_eV": -2.5, "upper_mark_eV": 0.0}, "Ge 4s": {"electrons_per_atom": 1.9, "centre_eV": -6.1, "lower_mark_eV": -10.1, "upper_mark_eV": -0.4}, "Ge 4p": {"electrons_per_atom": 1.7, "centre_eV": null, "lower_mark_eV": null, "upper_mark_eV": -2.3}, "S 3p": {"electrons_per_atom": 4.7, "centre_eV": -2.41, "lower_mark_eV": -3.6, "upper_mark_eV": -1.5}}, "states_at_the_fermi_level_per_eV_per_atom": 0.92, "mean_states_per_eV_per_atom_in_ranges_from_the_fermi_level": {"−1.5 to 0 eV": 0.27, "−0.3 to 0 eV": 0.24, "0 to 0.3 eV": 0.47, "0 to 1.5 eV": 1.83}, "shares_at_the_fermi_level_percent": {"Ce 4f": 99}, "states_at_the_fermi_level_per_eV_per_atom_of_its_element": {"Ce 5d": 0.007, "Ce 4f": 4.57, "Ge 4s": 0.004, "Ge 4p": 0.002, "S 3p": 0.005}}, "structure": {"cell": {"a": 8.185, "c": 22.836}, "sites": [["Rb", "9d", 0.5, 0, 0.5], ["Ce", "9e", 0.5, 0, 0], ["Ge", "3a", 0, 0, 0], ["S", "6c", 0, 0, 0.2673], ["S", "18h", 0.1659, 0.8341, 0.0615]], "relaxed_in": "r²SCAN+rVV10", "starting_structure": "a calculated one from the Alexandria database"}, "ground_state": {"method": "r²SCAN+rVV10", "program": "our DFT code", "energy_above_hull_meV_per_atom": 114, "magnetic_order": "ferromagnetic", "kind_of_order_is_decided_in_this_method": false}, "notes_on_the_results": {"notes": ["Part of Ce 5d lies far down, among the s bands, which pull its lower mark down to −12.2 eV, and can pull its centre too, which comes out at −3.99 eV, so neither is given as a value.", "Part of Ge 4p lies far down, among the s bands, which pull its lower mark down to −12.0 eV, and can pull its centre too, which comes out at −4.28 eV, so neither is given as a value.", "Energies are from the Fermi level, and states are counted down to −12 eV, or −17 for Rb 4p, Ce 5d, Ge 4s, Ge 4p and S 3p. A shell may have gaps between its marks, so its centre is a mean and needn't be a level. Weight in a distant band can pull a mark far out, and the centre too.", "Within 1.5 eV of the Fermi level the density of states, per eV and atom and averaged over about 0.1 eV, is highest (4.75) at +0.90 eV. It stays above half of that from +0.73 to +1.18 eV. Unaveraged, it is under 0.002, as in a gap or a very light band, from about +0.07 to +0.43 eV.", "The remaining notes are on the crystal's structure and ground state.", "The magnetic order is undecided, since the lowest states are too close to rank with confidence.", "The ground state's Fermi level lies less than 0.1 eV below a gap of about 0.4 eV, with 2 holes between them for every 15 atoms."]}, "run_times": {"this_property": ["Our DFT code, r²SCAN+rVV10 single point with density of states (15 atoms, 6×6×6 k-mesh, 10×10×10 k-mesh for the density of states, spin-polarised): 5.2 min on 16 vCPUs (Intel Xeon)."]}}